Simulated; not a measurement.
{"property": "core-level binding energies and their shifts (XPS)", "surface": "Ir(111), with a quarter layer of O in fcc hollows (2×2)", "species": "HNEtMe (ethylmethylamine), adsorbed whole. Its N is bonded to 1 Ir of the surface.", "structure_from": "r²SCAN+rVV10 in our DFT code relaxed it, after a search with a learned potential. It's the lowest structure found in which the adsorbate stays whole, and its reactions, which may lead lower, weren't searched for. In that functional it lies at -1.83 eV from the clean slab and the free adsorbate.", "series": ["Core levels after adsorption of the secondary amines on Ir(111), with a quarter layer of O in fcc hollows (2×2), changing the alkyl groups"], "slab": "The slab was cut from the bulk crystal, with 4 atomic layers. The lowest 2 are held at the bulk's places. Here its cell has 64 Ir, 4 O, 3 C, N and 9 H in all, on 1.02 nm², which makes 0.98 of the added species per nm².", "definition": "A binding energy is the energy that takes one electron out of that atom's core shell, with the other electrons relaxed and the nuclei held, as in the main line of an X-ray photoelectron spectrum (XPS). It counts from the Fermi level. For a shift from a gas, the clean face's work function is added. A shift is this line less the other, so that a positive one is a higher binding energy. Its initial-state part is the change in the depth of the shell's Kohn–Sham level without a hole, and its final-state part is the rest, which is negative where the hole is better screened. Satellites, multiplets and vibrations are left out.", "method": "Plane-wave PAW DFT in VASP 6.6.1, in r²SCAN, RPBE and PBEsol, all on that one structure, with a cutoff of 450 eV, real-space projectors, Gaussian smearing of 0.15 eV, a shifted 3×3 mesh, and the Coulomb kernel cut off across the vacuum. The PAW files are Ir, O, C, N_GW and H. Each energy is the difference of two self-consistent total energies, with and without the hole (ΔSCF). The hole is spherical and has no spin, and the rest of the core is frozen. The runs have no spin. The electron goes to the Fermi level. Our own classical correction, for a charge and its mirror image with the calculated dipole, takes out the repulsion of the hole's periodic images. Charges are Bader's, from critic2, and count the hole's own. They're only a rough guide to a shift, since a hole makes its atom's basin swell, and the border between two atoms of one element moves easily. So a species' gain of Bader electrons overstates what the hole draws from the slab, most of all where its atom is bonded to the surface. A bond here is a distance within about 0.4 Å of the sum of two covalent radii.", "scale": "The calculation gives only differences, so each functional is made to match one measured line of each element, which no shift depends on: N 1s at 405.52 eV in NH3 gas (as given by Jana and Herbert, 2023); C 1s at 290.84 eV in CH4 gas (as given by Wang and Chong, 2025); Ir 4f7/2 at 60.8 eV from the Fermi level in iridium (as given by the X-Ray Data Booklet).", "known_errors": "Our lab check was on faces of metals, clean and with atoms or small molecules. r²SCAN missed 19 measured shifts of the substrate's own top atoms by 0.07 eV on average, or 20% of their mean size (RPBE by 0.06 eV and PBEsol by 0.06 eV), and by 0.1 at most, and had the right sign in 15 of the 15 of 0.2 eV or more. It missed 34 binding energies by 0.20 eV on average, or 0.05% (RPBE by 0.26 eV and PBEsol by 0.27 eV), and by 0.7 at most. In a change of those from one species or surface to another it missed by 0.29 eV, or 23% of the changes' mean size. That met our own marks. It had no case like this one, with such a species on this sort of substrate, so these values' errors may be larger. On the molecules by which we chose the PAW files, r²SCAN's shifts differed on average from those of all-electron PySCF, whose whole core relaxes, by 0.04 eV for N (1%; 8 molecules; 0.02 eV in the final-state part alone) and 0.05 eV for C (1%; 10 molecules; 0.03 eV in the final-state part alone). No all-electron calculation has tested the frozen core of Ir. In tests on Al, Cu or Ru, a line moved by 0.02 eV on average and 0.07 at most with the holes twice as far apart, at the same coverage (6 holes, in PBEsol); by 0.01 eV on average and 0.02 at most with a finer k-mesh (6 holes, in PBEsol); by 0.04 eV on average and 0.14 at most with a cutoff of 600 eV and exact projectors (6 holes, in r²SCAN). At the top of a tall species the holes' distance moved one by 0.11 eV. No thicker slab of a metal was tested. No shift of a surface species from a free molecule was checked against measurements, and such a one also has the error of the face's vacuum level. The lines are for this coverage, and include the field of the species in the other cells. In three PBEsol tests outside metals, a quarter of the coverage moved a line by 0.14 to 0.37 eV, or 14 to 27% of the species' change to the vacuum level. A line also depends on its structure: bonds 0.02 Å shorter moved one molecule's Hf 4f by 0.22 eV.", "substrate": {"about": "Its own lines are of a hole in a supercell of 64 atoms of the bulk crystal, at the slab's calculated lattice. The scales' crystals have lattices of their own, so even a pure metal's line can differ a little from the one that sets its scale.", "binding_energy_eV": {"Ir 4f7/2": {"r²SCAN": 60.81, "RPBE": 60.81, "PBEsol": 60.81}}, "clean_face's_work_function_eV": {"r²SCAN": 5.71, "RPBE": 5.47, "PBEsol": 5.73}, "work_function_with_the_species_in_r²SCAN_eV": 4.46}, "lines": [{"line": "N 1s", "atom": "N1", "which_is": "N in HNEtMe, bonded to H and 2 C, and to Ir of the surface", "atoms_like_it_with_itself": 1, "bond_lengths_ang": {"H": [1.02], "C": [1.48, 1.5], "surface Ir": [2.2]}, "height_over_the_clean_face's_outermost_heavy_atom_ang": 1.1, "binding_energy_eV": {"r²SCAN": 399.64, "RPBE": 399.74, "PBEsol": 399.77}, "shifts": [{"from": "free HNEtMe's N bonded to H and 2 C", "eV": {"r²SCAN": 0.71, "RPBE": 0.59, "PBEsol": 0.76}, "initial-state_part_in_r²SCAN_eV": 3.72, "final-state_part_in_r²SCAN_eV": -3.01}], "in_r²SCAN": {"bader_charge_without_and_with_the_hole_e": [-1.07, -1.16], "species'_gain_of_bader_electrons_with_the_hole": 0.43, "correction_for_the_hole's_images_already_included_eV": -0.06}}, {"line": "C 1s", "atom": "C2", "which_is": "C in HNEtMe, bonded to 2 H, N and C", "atoms_like_it_with_itself": 1, "bond_lengths_ang": {"H": [1.09, 1.09], "N": [1.5], "C": [1.52]}, "height_over_the_clean_face's_outermost_heavy_atom_ang": 1.8, "binding_energy_eV": {"r²SCAN": 285.19, "RPBE": 285.26, "PBEsol": 285.21}, "shifts": [{"from": "free HNEtMe's C bonded to 2 H, N and C", "eV": {"r²SCAN": -0.42, "RPBE": -0.53, "PBEsol": -0.42}, "initial-state_part_in_r²SCAN_eV": 1.83, "final-state_part_in_r²SCAN_eV": -2.25}], "in_r²SCAN": {"bader_charge_without_and_with_the_hole_e": [0.27, -0.79], "species'_gain_of_bader_electrons_with_the_hole": 0.35, "correction_for_the_hole's_images_already_included_eV": -0.12}}, {"line": "C 1s", "atom": "C3", "which_is": "C in HNEtMe, bonded to 3 H and N", "atoms_like_it_with_itself": 1, "bond_lengths_ang": {"H": [1.08, 1.09, 1.09], "N": [1.48]}, "height_over_the_clean_face's_outermost_heavy_atom_ang": 1.8, "binding_energy_eV": {"r²SCAN": 285.17, "RPBE": 285.24, "PBEsol": 285.15}, "shifts": [{"from": "free HNEtMe's C bonded to 3 H and N", "eV": {"r²SCAN": -0.43, "RPBE": -0.54, "PBEsol": -0.43}, "initial-state_part_in_r²SCAN_eV": 1.77, "final-state_part_in_r²SCAN_eV": -2.2}], "in_r²SCAN": {"bader_charge_without_and_with_the_hole_e": [0.25, -0.82], "species'_gain_of_bader_electrons_with_the_hole": 0.33, "correction_for_the_hole's_images_already_included_eV": -0.1}}, {"line": "C 1s", "atom": "C4", "which_is": "C in HNEtMe, bonded to 3 H and C", "atoms_like_it_with_itself": 1, "bond_lengths_ang": {"H": [1.09, 1.09, 1.09], "C": [1.52]}, "height_over_the_clean_face's_outermost_heavy_atom_ang": 3.0, "doubt": "With a hole in every cell the work function is under 2 eV, so the species probably draws too many electrons. In one such test, putting the holes twice as far apart cut those by 30%, and the line by 0.11 eV.", "binding_energy_eV": {"r²SCAN": 284.98, "RPBE": 285.19, "PBEsol": 285.02}, "shifts": [{"from": "free HNEtMe's C bonded to 3 H and C", "eV": {"r²SCAN": 0.1, "RPBE": 0.1, "PBEsol": 0.13}, "initial-state_part_in_r²SCAN_eV": 1.69, "final-state_part_in_r²SCAN_eV": -1.59}], "in_r²SCAN": {"bader_charge_without_and_with_the_hole_e": [0.07, -1.11], "species'_gain_of_bader_electrons_with_the_hole": 0.3, "correction_for_the_hole's_images_already_included_eV": -0.35}}, {"line": "Ir 4f7/2", "atom": "Ir5", "which_is": "surface Ir bonded to 9 Ir, and to N of the species", "atoms_like_it_with_itself": 1, "bond_lengths_ang": {"Ir": "2.71 to 2.79", "species N": [2.2]}, "height_over_the_clean_face's_outermost_heavy_atom_ang": -1.1, "binding_energy_eV": {"r²SCAN": 60.48, "RPBE": 60.48, "PBEsol": 60.49}, "shifts": [{"from": "the substrate's own line", "eV": {"r²SCAN": -0.33, "RPBE": -0.33, "PBEsol": -0.31}, "initial-state_part_in_r²SCAN_eV": -0.44, "final-state_part_in_r²SCAN_eV": 0.11}], "in_r²SCAN": {"bader_charge_without_and_with_the_hole_e": [0.12, -0.04], "correction_for_the_hole's_images_already_included_eV": 0.0}}], "agreement_of_the_functionals": {"shifts_whose_sign_they_agree_on": 5, "shifts_whose_sign_they_disagree_on": 0, "their_mean_span": "0.09 eV, or 22% of the shifts' mean size"}, "clean_face's_top_atoms'_binding_energies_in_r²SCAN_eV": ["Ir bonded to O and 9 Ir, 1.2 Å deep: 60.71", "Ir bonded to 9 Ir, 1.3 Å deep: 60.08", "Ir bonded to 12 Ir, 3.4 Å deep: 60.88"], "structure": {"about": "In Å, with z along the outward normal. The atoms with lines are numbered, and the rest of the species and the slab's nearest atoms follow.", "cell_ang": [[10.844, 0.0, 0.0], [-5.422, 9.391, 0.0], [0.0, 0.0, 22.0]], "atoms": ["N1 0.00 0.00 0.00", "C2 1.10 -0.74 0.70", "C3 -0.22 1.29 0.71", "C4 0.61 -1.46 1.94", "Ir5 0.02 0.08 -2.20", "H 1.44 -1.98 2.41", "H -0.14 -2.21 1.66", "H 0.17 -0.79 2.68", "H 1.88 0.00 0.92", "H 1.53 -1.46 0.01", "H -0.84 -0.56 0.11", "H 0.60 1.96 0.48", "H -1.16 1.73 0.39", "H -0.25 1.11 1.79", "O -2.74 1.65 -1.08", "Ir 1.41 -2.25 -2.31", "O -0.02 -3.06 -1.06", "O 2.71 1.65 -1.05", "Ir 2.73 0.03 -2.30", "Ir 1.30 2.47 -2.29", "Ir -1.31 2.47 -2.30", "Ir -1.42 -2.24 -2.28", "Ir -2.72 0.01 -2.28", "Ir 1.34 0.86 -4.50", "Ir 0.00 -1.47 -4.51", "Ir -1.35 0.86 -4.51", "Ir 4.01 -2.24 -2.28"]}, "run_times": ["the ground state of a slab in VASP, in PBEsol and then RPBE and then r²SCAN (81 atoms): 3,596 s on 16 vCPUs (AMD EPYC).", "a core hole of a slab in VASP, in PBEsol and then RPBE and then r²SCAN, 5 runs (81 atoms): 1,570 to 3,009 s each on 16 vCPUs (AMD EPYC, Intel Xeon)."]}